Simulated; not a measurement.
{"formula": "Cr3C2", "space_group": "Pnma", "property": "lattice thermal conductivity", "of": {"temperature_K": 600}, "method": {"name": "the phonons' Boltzmann equation with three-phonon, four-phonon and isotope scattering but none by electrons or spins, and wave-like tunnelling between branches, on forces from r²SCAN", "program": "The DFT code, phono3py 4.13 and FourPhonon 1.3, with our own scripts for the force constants", "known_error": "In our test on six metals, against the lattice's part in published calculations that have the electrons' scattering, three came within 15% and three were about 2 to 4 times too high, and four carbides and nitrides that we checked for their high values were 4 to 9 times too high."}, "notes": ["The conductivity is a mean over directions, for the perfect lattice as it is at 0 K, whether or not that survives to this temperature.", "The force constants were fitted to the forces in 68 randomly displaced supercells, without the long-range forces of Born charges, which need a gap.", "The forces are those of the antiferromagnetic state that was calculated, at 0 K. Heat that the spins carry is left out, and so is their scattering of phonons. That scattering would lower the lattice's part, above all where the spins are disordered.", "In r²SCAN the crystal has no gap, or one of under 0.1 eV. Heat that electrons carry, which is most of a good metal's, is left out, and so is their scattering of phonons. In our test, InAs, InSb and black phosphorus, whose calculated gaps are under 0.1 eV, came within 13% of their measured conductivities. Cu, TiC and θ-TaN came within 15% of the lattice's part in published calculations that have that scattering, but W was 4 times as high. Al was about 2 to 3.5 times as high as published even without it. TiN, HfN, TaC and NbC, which were checked for their high values, were 4 to 9 times as high as published lattice parts.", "The strongest bonds set the cubic forces' share, which says little of a loosely held atom.", "The carriers' medians are weighted by the heat that each mode carries, and that of the free path needn't be the product of the other two. These medians follow whichever modes still carry the heat, so more scattering can raise them.", "The carriers' speed along a direction is only its part that way, and the figures that name no direction are of the mean.", "Branches are counted from the lowest at each wavevector.", "The phonons' mesh has 315 wavevectors, and a listed mode's share of the heat is that of all its equivalent wavevectors together. The modes nearest Γ also stand for the longer waves that the mesh misses, so their shares, and those of the lowest frequencies, depend on the mesh.", "Tunnelling between branches is in the conductivity, and is left out of the shares of the heat and of the medians.", "The grains' walls are taken to scatter every phonon. The values by axis within one grain have the bulk crystal's tunnelling.", "An element's sites are numbered in the order in which the structure lists them.", "The heat capacity and the diffusivity too are the vibrations' alone.", "The supercells' electrons are smeared by 0.2 eV, which weakens any anomaly that comes from the Fermi surface.", "Wavevectors q are in the reciprocal axes of the conventional cell.", "The remaining notes are on the crystal's structure and ground state.", "r²SCAN can give a metal moments that are too large, or that the real one lacks, and can choose the wrong order."], "caution": "The crystal's structure or ground state is in some doubt; see the notes after the results.", "structure": {"cell": {"a": 5.543, "b": 2.795, "c": 11.504}, "sites": [["Cr", "4c", 0.0233, 0.25, 0.0971], ["Cr", "4c", 0.181, 0.25, 0.7269], ["Cr", "4c", 0.3674, 0.25, 0.9303], ["C", "4c", 0.0982, 0.25, 0.294], ["C", "4c", 0.2338, 0.25, 0.5461]], "relaxed_in": "r²SCAN", "starting_structure": "a measured one from the Crystallography Open Database"}, "values": {"conductivity_W_per_m_K": 7.5, "conductivity_by_axis_W_per_m_K": {"a": 5.6, "b": 12, "c": 5.2}, "isotopically_pure_conductivity_W_per_m_K": 7.5, "conductivity_in_100_nm_grains_W_per_m_K": 6.2, "conductivity_by_axis_within_one_100_nm_grain_W_per_m_K": {"a": 4.7, "b": 9.8, "c": 4.2}, "frequency_below_which_heat_is_carried_in_100_nm_grains_cm-1": {"50%": 148, "90%": 286}, "percent_of_heat_by_the_lowest_three_branches_in_100_nm_grains": 44, "lattice_thermal_diffusivity_mm2_per_s": 1.7, "isochoric_heat_capacity_MJ_per_m3_K": 4.3, "heat_carriers": {"median_free_path_nm": 15, "median_speed_km_per_s": 4.4, "median_lifetime_ps": 3.0, "percent_of_heat_capacity_that_carries_half_the_heat": 1.2}, "heat_carriers_along_the_best_direction": {"median_speed_km_per_s": 3.3, "median_lifetime_ps": 2.8, "percent_of_heat_capacity_that_carries_half_the_heat": 1.1}, "heat_carriers_along_the_worst_direction": {"median_speed_km_per_s": 3.8, "median_lifetime_ps": 4.2, "percent_of_heat_capacity_that_carries_half_the_heat": 0.33}, "frequency_below_which_heat_is_carried_cm-1": {"50%": 132, "90%": 267}, "percent_of_heat_by_frequency_cm-1": {"0 to 50": 7, "50 to 100": 25, "100 to 150": 25, "150 to 200": 20, "200 to 250": 10, "250 to 300": 6, "300 to 350": 2, "350 to 400": 1, "over 400": 4}, "percent_of_heat_by_branch": {"1": 17, "2": 19, "3": 13, "4": 8, "5": 12, "6": 4, "7 to 60": 27}, "modes_that_carry_the_most_heat": [{"branch": 5, "at": "q = (1/7, 1/15, 1/3)", "equivalent_wavevectors": 8, "frequency_cm-1": 126, "speed_km_per_s": 7.4, "lifetime_ps": 4.8, "percent_of_heat": 3.4}, {"branch": 3, "at": "q = (1/7, 1/15, 0)", "equivalent_wavevectors": 4, "frequency_cm-1": 99, "speed_km_per_s": 8.2, "lifetime_ps": 5.4, "percent_of_heat": 2.4}, {"branch": 3, "at": "q = (0, 1/15, 0)", "equivalent_wavevectors": 2, "frequency_cm-1": 69, "speed_km_per_s": 8.5, "lifetime_ps": 9.2, "percent_of_heat": 2.3}, {"branch": 1, "at": "q = (0, 1/15, 0)", "equivalent_wavevectors": 2, "frequency_cm-1": 44, "speed_km_per_s": 5.5, "lifetime_ps": 20, "percent_of_heat": 2.1}, {"branch": 5, "at": "q = (0, 1/15, 1/3)", "equivalent_wavevectors": 4, "frequency_cm-1": 107, "speed_km_per_s": 6.9, "lifetime_ps": 5.8, "percent_of_heat": 2.0}, {"branch": 2, "at": "q = (0, 0, 1/3)", "equivalent_wavevectors": 2, "frequency_cm-1": 53, "speed_km_per_s": 5.4, "lifetime_ps": 14, "percent_of_heat": 2.0}, {"branch": 4, "at": "q = (1/7, 0, 1/3)", "equivalent_wavevectors": 4, "frequency_cm-1": 102, "speed_km_per_s": 5.9, "lifetime_ps": 7.0, "percent_of_heat": 1.8}, {"branch": 2, "at": "q = (1/7, 1/15, 0)", "equivalent_wavevectors": 4, "frequency_cm-1": 58, "speed_km_per_s": 5.0, "lifetime_ps": 10, "percent_of_heat": 1.7}], "heat_capacity_weighted_anharmonic_linewidth_percent_of_frequency": 2.2, "cubic_forces_at_classical_thermal_displacements_percent_of_harmonic": 20, "four_phonon_percent_of_heat_carrying_phonons_scattering": 5, "tunnelling_percent_of_conductivity": 8}, "ground_state": {"method": "r²SCAN", "program": "dft", "energy_above_hull_meV_per_atom": 0, "magnetic_order": "antiferromagnetic"}, "notes_on_the_results": {"notes": ["The conductivity would be 5% higher without four-phonon scattering, and 3% lower in the relaxation-time approximation.", "Our own correction for the longest sound waves, which phono3py's mesh samples poorly, gives 11% of the conductivity.", "Tunnelling isn't calculated again for the mean values without four-phonon scattering, with one isotope of each element and in grains, but is held at 0.56 W/(m K).", "By the fitted force constants, the lowest optical mode at Γ is 119 cm⁻¹, moving the atoms mostly along a, with 84% of its kinetic energy on Cr (62% on Cr2 and 13% on Cr1) and 16% on C (14% on C1); and the lowest mode of the waves that double the cell, at q = (0, 0, 1/2), is 62 cm⁻¹, moving the atoms mostly along a, with 86% of its kinetic energy on Cr (31% on Cr2 and 29% on Cr1) and 14% on C.", "A separate calculation of its harmonic spectrum, by frozen waves, found no imaginary mode at its own wavevectors.", "The remaining notes are on the crystal's structure and ground state.", "Learned potentials relaxed some other structures of this formula and put them higher, and DFT didn't calculate them, so one may still be lower."]}, "run_times": {"this_property": ["Drawing of randomly displaced supercells: 2 s on 4 vCPUs (Intel Xeon).", "r²SCAN single point, 74 runs (spin-polarised): from 88 s (60 atoms, 30 k-points) to 6.4 min (100 atoms, 60 k-points) on 16 vCPUs, summing to 4.0 h.", "phono3py and FourPhonon, phonon Boltzmann transport with three-phonon scattering and randomly sampled four-phonon processes, after a fit of force constants to given forces (20 atoms, 315 three-phonon q-points): 4.2 min on 16 vCPUs (AMD EPYC).", "Together these used 64 vCPU-hours."]}}